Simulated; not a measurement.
{"formula": "CaIrB", "space_group": "Cmce", "property": "Bader charges", "method": {"name": "r²SCAN, with Bader's analysis of the density", "program": "our DFT code", "known_error": "In our tests on over 100 crystals, our DFT code's and VASP's mean charges of an element differed by 0.01 e in the median, and by about 0.3 e at most, in perchlorates, where our DFT code's match a calculation with all the electrons."}, "notes": ["A Bader charge is not an oxidation state: in a salt it's usually smaller, and in an alloy it also counts how the atoms share the space.", "Our own script averages the atoms' charges, and gives any maximum of the density on a bond between two like atoms of a non-metal or metalloid to those atoms.", "Electrons between the atoms, as in an electride, count as an atom's unless the density has a maximum there.", "The values leave out spin–orbit coupling."], "structure": {"cell": {"a": 8.862, "b": 7.091, "c": 6.86}, "sites": [["Ca", "8d", 0.1904, 0, 0], ["Ir", "8f", 0, 0.1428, 0.3656], ["B", "8f", 0, 0.1463, 0.666]], "relaxed_in": "r²SCAN", "starting_structure": "a calculated one from the Alexandria database"}, "values": {"mean_charges_e": {"Ca": 1.43, "Ir": -1.36, "B": -0.07}, "mean_basin_volumes_Å3": {"Ca": 14.1, "Ir": 28.3, "B": 11.5}}, "ground_state": {"method": "r²SCAN", "program": "our DFT code", "energy_above_hull_meV_per_atom": 16, "magnetic_order": "none"}, "run_times": {"this_property": ["Our DFT code, r²SCAN single point with Bader charges (12 atoms, 392 k-points): 34 s on 4 vCPUs (AMD EPYC)."]}}